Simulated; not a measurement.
{"formula": "CuGeO3", "space_group": "C2/m", "property": "Bader charges", "method": {"name": "r²SCAN+U+rVV10 (U = 3 eV on Cu), with Bader's analysis of the density", "program": "our DFT code", "known_error": "In our tests on over 100 crystals, our DFT code's and VASP's mean charges of an element differed by 0.01 e in the median, and by about 0.3 e at most, in perchlorates, where our DFT code's match a calculation with all the electrons."}, "notes": ["A Bader charge is not an oxidation state: in a salt it's usually smaller, and in an alloy it also counts how the atoms share the space.", "Our own script averages the atoms' charges, and gives any maximum of the density on a bond between two like atoms of a non-metal or metalloid to those atoms.", "The remaining notes are on the crystal's structure and ground state.", "In our tests on ten oxides and oxychlorides of divalent Cu, the gap in r²SCAN with a U missed measured ones by 0.4 eV on average, and was from 1.0 too narrow to 0.4 too wide.", "r²SCAN+U+rVV10 can choose the wrong magnetic order, or give one to a crystal that really has none."], "values": {"mean_charges_e": {"Cu": 1.22, "Ge": 2.47, "O": -1.23}, "mean_basin_volumes_Å3": {"Cu": 10.0, "Ge": 7.3, "O": 12.9}}, "structure": {"cell": {"a": 11.325, "b": 2.972, "c": 6.784, "beta": 101.43}, "sites": [["Cu", "4i", 0.1221, 0, 0.421], ["Ge", "4i", 0.3873, 0, 0.1722], ["O", "4i", 0.1489, 0, 0.9642], ["O", "4i", 0.319, 0, 0.3856], ["O", "4i", 0.4556, 0, 0.7397]], "relaxed_in": "r²SCAN+U+rVV10 (U = 3 eV on Cu)", "starting_structure": "a calculated one from the Alexandria database"}, "ground_state": {"method": "r²SCAN+U+rVV10", "program": "our DFT code", "energy_above_hull_meV_per_atom": 77, "magnetic_order": "antiferromagnetic"}, "notes_on_the_results": {"notes": ["The remaining notes are on the crystal's structure and ground state.", "Another structure of this formula, one from the Materials Project in space group Pmma, lies 33 meV per atom below the crystal."]}, "run_times": {"this_property": ["Our DFT code, r²SCAN+U+rVV10 single point with Bader charges (20 atoms, 200 k-points, spin-polarised): 63 s on 16 vCPUs (AMD EPYC)."]}}